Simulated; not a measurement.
{"formula": "CsTl2Sc3F12", "space_group": "R-3m", "property": "Bader charges", "method": {"name": "r²SCAN, with Bader's analysis of the density", "program": "our DFT code", "known_error": "In our tests on over 100 crystals, our DFT code's and VASP's mean charges of an element differed by 0.01 e in the median, and by about 0.3 e at most, in perchlorates, where our DFT code's match a calculation with all the electrons."}, "notes": ["A Bader charge is not an oxidation state: in a salt it's usually smaller, and in an alloy it also counts how the atoms share the space.", "Our own script averages the atoms' charges, and gives any maximum of the density on a bond between two like atoms of a non-metal or metalloid to those atoms.", "The values leave out spin–orbit coupling.", "The remaining notes are on the crystal's structure and ground state.", "The gap of a halide in r²SCAN is typically 25 to 35% too narrow, by our tests.", "With spin–orbit coupling a gap in r²SCAN is usually too narrow, so it needn't be nearer the real one than the gap without."], "values": {"mean_charges_e": {"Cs": 0.93, "Tl": 0.88, "Sc": 2.26, "F": -0.79}, "mean_basin_volumes_Å3": {"Cs": 32.8, "Tl": 38.1, "Sc": 8.2, "F": 16.8}}, "structure": {"cell": {"a": 7.797, "c": 19.421}, "sites": [["Cs", "3a", 0, 0, 0], ["Tl", "6c", 0, 0, 0.3557], ["Sc", "9d", 0.5, 0, 0.5], ["F", "18h", 0.1209, 0.8791, 0.1481], ["F", "18h", 0.1343, 0.8657, 0.734]], "relaxed_in": "r²SCAN", "starting_structure": "a calculated one from the Alexandria database"}, "ground_state": {"method": "r²SCAN", "program": "our DFT code", "energy_above_hull_meV_per_atom": 16, "magnetic_order": "none"}, "run_times": {"this_property": ["Our DFT code, r²SCAN single point with Bader charges (18 atoms, 5×5×5 k-mesh): 30 s on 4 vCPUs (Intel Xeon)."]}}